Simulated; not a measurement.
{"formula": "MgAg2", "space_group": "Cmcm", "property": "optical response and colour of a metal", "method": {"name": "r²SCAN", "program": "dft", "known_error": "In our tests on 21 metals, its reflectance near 633 nm missed the measured one by 4 percentage points in the median, but by 19 to 28 in copper, TiN and AuAl₂, and in an earlier test by 38 in VN."}, "notes": ["The spectrum is that of independent particles, without local fields or spin–orbit coupling. The free electrons' damping isn't calculated, but taken as 0.1 eV. The transitions between bands are smeared by 0.1 eV, and their lifetimes, which would smooth peaks and dips, are left out.", "A reflectance is a flat surface's at normal incidence, and the colour is that of its mirror reflection in daylight. They and ε are means over polarisations. The film is free-standing and has that mean ε, and the sunlight is AM1.5G. The sphere is far smaller than the wavelength, and a value for a range is a mean over photon energy.", "r²SCAN puts the filled d bands of Ag too high, so any transitions from them begin too low, in a true metal by some tenths of an eV.", "The lowest plasmon is taken as the first energy at which ε₁ rises through zero with an ε₂ under 2, or under 5 if that zero is sharp. The strongest peak of energy loss can lie far higher."], "structure": {"cell": {"a": 3.23, "b": 14.177, "c": 4.641}, "sites": [["Mg", "4c", 0, 0.0981, 0.25], ["Ag", "4c", 0, 0.4332, 0.25], ["Ag", "4c", 0, 0.7658, 0.25]], "relaxed_in": "r²SCAN", "starting_structure": "a calculated one from the Alexandria database"}, "values": {"unscreened_plasma_energy_of_free_electrons_eV": 7.99, "least_unscreened_plasma_energy_over_polarisations_eV": 7.58, "polarisation_of_plasmon_and_onset": "none, as they are those of the mean ε", "lowest_plasmon_eV": 7.57, "interband_onset_eV": null, "reflectance_percent": {"450 nm": 65, "550 nm": 79, "633 nm": 87, "650 nm": 88}, "permittivity_at_633_nm": {"ε1": -15, "ε2": 4.9}, "interband_ε2": {"0.5 eV": 89, "0.75 eV": 36, "1 eV": 13, "1.25 eV": 5.9, "1.5 eV": 3.3, "2 eV": 4.2, "3 eV": 5.7, "5 eV": 3.1}, "plasmonic_quality_−ε1/ε2_at_633_nm": 3.1, "colour_CIELAB": {"L*": 91, "a*": 3, "b*": 11, "C*": 12}, "sunlight_absorbed_by_an_opaque_piece_percent": 14, "daylight_through_a_10_nm_film_percent": 45, "width_of_hyperbolic_range_eV": 0.0, "absorption_of_a_small_sphere_in_water_um2_per_um3": {"400 to 700 nm": 24, "700 to 1350 nm": 0.85}, "mean_interband_ε2_from_800_to_2500_nm": 24}, "ground_state": {"method": "r²SCAN", "program": "dft", "energy_above_hull_meV_per_atom": 20, "magnetic_order": "none"}, "notes_on_the_results": {"notes": ["The free electrons' plasma energy is 7.99 eV (7.9 along a, 7.6 along b and 8.4 along c). With the transitions between bands, the lowest plasmon lies at 7.57 eV, where the mean ε₁ rises through zero and ε₂, with the free electrons' part, is 1.4. By axis, the lowest plasmons are: 7.58 eV along a, 7.52 eV along b and 7.64 eV along c.", "Up to 8 eV, the mean ε₂ of the transitions between bands has a local peak of 6.1 at 2.7 eV. It is already over 1 at 0.3 eV, the lowest energy that is looked at, so no onset is given. A clear window, in which it stays under 1 just above the plasmon, is looked for only where the plasmon lies under 5 eV.", "At 633 nm, by axis, ε is −17 + 2.5i along a, −13 + 9.9i along b and −16 + 2.2i along c. Depending on the polarisation, it reflects 93% along a, 73% along b and 94% along c, a contrast of 20 points by the unrounded values.", "The absorption of a small sphere of it in water has no strong, clear peak between 0.5 and 5 eV, but rises to 127 μm² per μm³ by 5 eV. The sphere's plasmon needs ε₁ near −3.5 and a small ε₂.", "From 7.53 eV to 7.63 eV, ε₁ is negative for one polarisation and positive for another. But to count as hyperbolic it has to be larger in size than ε₂ in both, and no such range is 0.05 eV wide. Within that stretch it comes nearest at 7.57 eV, where ε is −0.01 + 1.3i along a, 0.06 + 1.4i along b and −0.07 + 1.4i along c.", "The remaining notes are on the crystal's structure and ground state.", "Another structure of this formula, one from the Materials Project in space group Cmcm too but with its atoms arranged differently, lies 6 meV per atom below the crystal."]}, "run_times": {"this_property": ["r²SCAN single point with independent-particle optics (6 atoms, 560 k-points, 280-point k-mesh for the optics, 82 bands, k·p interpolation between the k-points): 54 s on 4 vCPUs (Intel Xeon)."]}}